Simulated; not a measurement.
{"title": "Selective deposition: a molecule's loss from a full layer of EtI [iodoethane] on bare Cu(111), by heat", "notation": "A star marks what is bound to the surface. Where an atom or a bond is called the face's, it may be the layer's.", "scope": "Only a few sorts of loss were searched, and “the by-product” is whatever leaves the layer. The molecule's going back as it came isn't among them. No other isomer of what leaves was searched.", "series": [{"series": "Selective deposition: a molecule's loss from a layer of EtI [iodoethane] on each surface, by heat", "what_changes": "the surface"}, {"series": "Selective deposition: a molecule's loss from a layer of each inhibitor on bare Cu(111), by heat", "what_changes": "the inhibitor"}], "method": {"slab": "The slab was cut from the bulk crystal, with 4 atomic layers. The lowest 2 are held at the bulk's places. Its pattern was then repeated in a wider cell. It carries a layer of C₂H₅ and I from EtI, held by C–Cu bonds (EtI → C₂H₅* + I*), with 4 in the cell, or 2.7 per nm². Learned potentials proposed that packing, and it's full by our own criterion. For each sort of loss up to three molecules were tried, from the half that the potential finds better held (or the nearest pairs, for a disulfide), and the easiest is given. A weaker one may go sooner, and the last ones later. For this record DFT relaxed all but the 54 held atoms of the slab's 140 (Cu₁₀₈C₈H₂₀I₄), in a periodic cell of 13.08 by 13.08 Å at 120° (1.48 nm²) that is 25 Å high.", "dft": "Plane-wave PAW DFT, with a cutoff of 510 eV (around which the plane waves fade out), a 2×2 mesh of k-points shifted from Γ by 0.5 and 0.5 of a step, Gaussian smearing of 0.2 eV and a dipole correction. Each gas is one molecule in a box, at the same cutoff. Structures were converged on r²SCAN+rVV10's own forces, to 0.03 eV/Å unless a doubt says otherwise, by our optimiser, in which a learned potential only chooses the next point. Each energy is then a single point with a search for lower electronic states, magnetic ones included. The values in optB88-vdW, rev-vdW-DF2 and RPBE are such single points on r²SCAN+rVV10's structures, and not those methods' own minima or saddles. RPBE has no dispersion term, so can put a state that dispersion binds, as it does a large adsorbed molecule, far too high.", "search_for_reactions": "The sorts of reaction were chosen by rule, from the molecule's groups and the face's sites. Each was searched with the potential PET-MAD (PET-MAD-S 1.6, learned from r²SCAN without spin), with D3(BJ) added, from many conformers at a few sites of each kind, by climbing from half-made bonds and by driving them. DFT followed the likeliest paths of the likeliest sorts, going by their tops and by how firmly their products are held. A product is its own path's, and a lower one may lie at another site. A saddle has a negative curvature in DFT, and was followed down on both sides. No barrier was searched for between the layer and a path's own start. A lower path, or another reaction altogether, may exist.", "warnings": "The optimiser's points go through the program's interface for dynamics, which can warn of a trajectory's energy whenever the search jumps to an unrelated structure. A real change of electronic state at a given structure shows against its single point, and is then listed as a doubt.", "states": "All of these are r²SCAN+rVV10's, unless a key names another method. An atom's number is its place in the cell, and a bonded neighbour is any atom within about 1.3 times the sum of the covalent radii, which at a saddle can be a mere contact. Energies count from the surface before the step, with any arriving gas far away. An imaginary wavenumber is from DFT's curvature along a direction that the optimiser's model gave, so its size is a lower limit. Where a molecule has no bound empty level, its LUMO is a state of its box. The dipole is the whole cell's, and is positive where its positive end is on top. Lists of vibrations hold the other atoms still, and so can give a smaller imaginary one. Positions are those of the molecule and the atoms that hold it, with the vacuum along +z."}, "known_errors": ["This method's transition states missed our check against measurements: r²SCAN+rVV10 put 18 of 19, mostly of small molecules on silicon and metals, lower against the gas than experiments do, and was off by 0.38 eV on average (76% of their mean size, or 3.7 decades in a rate at 250 °C), and rev-vdW-DF2 by 0.30 eV (59%). A second check judged r²SCAN+rVV10's mean errors by pass marks that we fixed beforehand. Its measurements are mostly of small molecules, and its desorptions mostly of weakly bound ones, near 200 K. The 55 free-energy barriers to desorption from metals were 22% off, mostly too high, which passes, but is no better than guessing one value for all (rev-vdW-DF2 was 30% off, mostly too low, and misses). Without Au and Ag r²SCAN+rVV10's error is 32%, which would miss. The 31 on bare oxides and graphite were 18% off, which passes (rev-vdW-DF2 was 29% off, and misses). The 20 prefactors of desorption were 1.5 decades off, mostly too high, which only just passes, but is no better than guessing one value for all. The 16 free-energy barriers to a first reaction on metals were 26% off, mostly too low, which misses (rev-vdW-DF2 was 26% off, mostly too low, and misses). The 14 free-energy barriers to a layer's decomposition on metals were 51% off, mostly too high, which misses, and is no better than guessing one value for all (rev-vdW-DF2 was 50% off, and misses). The worst was four times too high, in a perfect layer that left its fragments no free site, and 3 more layers gave no value. The 10 chances that a precursor reacts at a collision were 4.2 decades off, too high in 8, which misses, and is no better than guessing one value for all (rev-vdW-DF2 was 4.0 decades off, too high in 8, and misses). About half of those references are our estimates from the dose that saturates a face, whereas the calculation is for its best site. The 12 chances that H₂ or CH₄ reacts at a collision with a metal were 1.6 decades off, too high in 12, which passes (rev-vdW-DF2 was 1.0 decades off, too high in 10, and passes). The 43 full layers' densities were 27% off, which misses. On metals the outcome was right for 42 of 43 molecules that react on heating, and 18 of 27 that leave whole, which misses. Another 5 of its slowest cases hadn't ended. No rate was checked for a precursor of Mo, Ru or Hf, on a native oxide, or for any precursor on a layer.", "Outside the rates, energies are electronic ones, extrapolated to no smearing, with no zero-point, thermal or entropy terms and no spin–orbit coupling. They hold for this slab and coverage, and the slab's size wasn't varied for this case.", "The layer is one small, perfect patch, and its neighbours' rearranging adds noise to every energy. A molecule beside a gap, a step or an earlier loss may go much sooner. One that has made further bonds to the face or to its neighbours, which this layer leaves out, may go much later.", "These are calculated steps on ideal slabs, and no forecast of whether or where a film grows, even where the methods agree. A rule that we built on such steps called 22 of 50 published cases of selective deposition rightly (44%), where always saying “no selectivity” gets 25."], "reactions": [{"sort": "loss of a β hydrogen", "equation": "C₂H₅* → C₂H₄ + H*", "reacting_bonds": {"where_the_path's_search_began": "with that hydrogen brought to a Cu atom bonded to one C and nine Cu, for the first molecule that was tried", "bonds_to_break": ["C125–H127"], "pairs_that_the_search_drew_together": ["H127–Cu87"], "bonds_free_to_break_or_stay": ["C126–Cu85", "C126–Cu87", "C126–Cu88"]}, "outcome": "One saddle was found on the path.", "values": [{"quantity": "energy of the highest saddle, from the surface before it", "eV": {"r²SCAN+rVV10": 0.78, "optB88-vdW": 0.82, "rev-vdW-DF2": 0.77, "RPBE": 0.88}, "agreement": "The slab's 3 methods with dispersion agree on the sign, and span 0.05 eV, or 6% of r²SCAN+rVV10's value. RPBE, without dispersion, has the same sign as r²SCAN+rVV10."}, {"quantity": "reaction energy with all the products on the surface, from the surface before it", "eV": {"r²SCAN+rVV10": 0.48, "optB88-vdW": 0.37, "rev-vdW-DF2": 0.41, "RPBE": 0.43}, "agreement": "The slab's 3 methods with dispersion agree on the sign, and span 0.11 eV, or 23% of r²SCAN+rVV10's value. RPBE, without dispersion, has the same sign as r²SCAN+rVV10."}, {"quantity": "reaction energy with the by-product in the gas, from the surface before it", "eV": {"r²SCAN+rVV10": 0.95, "optB88-vdW": 0.74, "rev-vdW-DF2": 0.73, "RPBE": -0.02}, "agreement": "The slab's 3 methods with dispersion agree on the sign, and span 0.22 eV, or 23% of r²SCAN+rVV10's value."}, {"quantity": "desorption energy of the by-product, which includes the surface's relaxation afterwards, with no barrier searched for", "eV": {"r²SCAN+rVV10": 0.46, "optB88-vdW": 0.37, "rev-vdW-DF2": 0.32, "RPBE": -0.46}, "agreement": "The slab's 3 methods with dispersion agree on the sign, and span 0.14 eV, or 30% of r²SCAN+rVV10's value. RPBE, without dispersion, has the opposite sign to r²SCAN+rVV10."}], "states": [{"state": "the path's start", "is": "a minimum", "energy_eV": 0.0, "lengths_Å": {"C125–H127": 1.09, "H127–Cu87": 2.7, "C126–Cu85": 2.23, "C126–Cu87": 2.25, "C126–Cu88": 2.27}}, {"state": "the saddle", "is": "a saddle", "energy_eV": 0.78, "lengths_Å": {"C125–H127": 1.65, "H127–Cu87": 1.63, "C126–Cu85": 2.44, "C126–Cu87": 2.19, "C126–Cu88": 2.44}, "imaginary_wavenumber_per_cm": 838, "bonded_neighbours_Å": {"Cu85": "9 Cu at 2.47 to 2.55", "Cu87": "H127 1.63, C125 2.17, C126 2.19, 9 Cu at 2.48 to 2.64", "Cu88": "9 Cu at 2.46 to 2.55", "C125": "H128 1.08, H129 1.09, C126 1.43, Cu87 2.17", "C126": "H131 1.09, H130 1.09, C125 1.43, Cu87 2.19", "H127": "Cu87 1.63, Cu86 1.79"}, "bader_charges_e": {"Cu85": 0.08, "Cu87": 0.21, "Cu88": 0.08, "C125": -0.1, "C126": -0.24, "H127": -0.15}, "work_function_eV": 4.1, "dipole_e_Å": 0.69, "other_bonds_since_the_reactants": "Cu86–H127 formed"}, {"state": "the path's end", "is": "a minimum", "energy_eV": 0.48, "lengths_Å": {"C125–H127": 2.4, "H127–Cu87": 1.68, "C126–Cu85": 2.75, "C126–Cu87": 2.36, "C126–Cu88": 2.74}, "bonded_neighbours_Å": {"Cu85": "9 Cu at 2.44 to 2.53", "Cu87": "H127 1.68, C125 2.26, C126 2.36, 9 Cu at 2.48 to 2.83", "Cu88": "9 Cu at 2.43 to 2.53", "C125": "H129 1.08, H128 1.08, C126 1.36, Cu87 2.26", "C126": "H131 1.09, H130 1.09, C125 1.36, Cu87 2.36", "H127": "Cu86 1.65, Cu87 1.68, Cu91 1.73"}, "bader_charges_e": {"Cu85": 0.02, "Cu87": 0.24, "Cu88": 0.02, "C125": -0.09, "C126": -0.13, "H127": -0.29}, "work_function_eV": 4.15, "dipole_e_Å": 0.65, "other_bonds_since_the_reactants": "Cu86–H127 and Cu91–H127 formed"}, {"state": "the surface after the step", "is": "a minimum", "lengths_Å": {"H127–Cu87": 1.67}, "bonded_neighbours_Å": {"Cu85": "9 Cu at 2.47 to 2.55", "Cu87": "H127 1.67, 9 Cu at 2.47 to 2.54", "Cu88": "9 Cu at 2.46 to 2.54", "H127": "Cu87 1.67, Cu86 1.70, Cu91 1.80"}, "bader_charges_e": {"Cu85": -0.01, "Cu87": 0.08, "Cu88": -0.01, "H127": -0.3}, "work_function_eV": 4.31, "dipole_e_Å": 0.52, "other_bonds_since_the_reactants": "Cu86–H127 and Cu91–H127 formed"}, {"state": "the leaving gas", "is": "a molecule of C₂H₄", "bonded_neighbours_Å": {"C125": "H129 1.08, H128 1.08, C126 1.32", "C126": "H131 1.08, H130 1.08, C125 1.32"}, "bader_charges_e": {"C125": -0.03, "C126": -0.03}, "homo_lumo_gap_eV": {"r²SCAN+rVV10": 6.24}}], "vibrations_at_its_top": {"method": "r²SCAN+rVV10, harmonic, with imaginary wavenumbers written as negative", "moving_atoms": "C2H5", "zero_point_energy_less_the_reactants_eV": -0.15, "wavenumbers_per_cm": [3188, 3093, 3079, 3003, 1467, 1440, 1399, 1242, 1154, 1088, 959, 945, 869, 674, 422, 386, 251, 149, 111, 103, -842]}, "positions_Å": {"the saddle": "Cu85 2.90 5.00 12.11; Cu86 0.71 1.29 12.12; Cu87 2.87 2.53 12.33; Cu88 5.05 3.74 12.12; C125 2.73 2.61 14.49; C126 3.57 3.69 14.05; H127 1.94 1.69 13.36; H128 1.76 2.86 14.90; H129 3.21 1.74 14.93; H130 4.63 3.59 14.28; H131 3.19 4.69 14.26", "the surface after the step": "Cu85 2.89 4.99 12.09; Cu86 0.70 1.29 12.14; Cu87 2.87 2.52 12.15; Cu88 5.05 3.75 12.09; Cu91 2.87 0.02 12.20; H127 2.10 1.38 13.10"}}], "rates": {"about": "Rates are by transition-state theory, from each named method's energies on r²SCAN+rVV10's structures, with a value for each temperature. The spread is the range of the methods' logarithms. rev-vdW-DF2 and optB88-vdW are close kin, so their agreement shows little. Gases are ideal, with their translation, rigid rotation, symmetry number and spin. Calculated vibrations are r²SCAN+rVV10's harmonic ones, of the whole molecule and of the surface's light atoms that it engages. A small imaginary one counts as real, and any under 50 cm⁻¹ is raised to that. Every site is taken to cover 0.2 nm², to match the calculated one, to ignore its neighbours and to trap each molecule that strikes it while it's empty. Desorption follows from that by detailed balance. “At once” marks a constant over kT/h, about 10¹³ s⁻¹, where this theory fails and no spread is given. A reaction's rate is how fast an unreacted site is converted for good, if that were its only reaction. A layer's group that leaves as a molecule counts as lost only once it's in the gas. Tunnelling, other conformers and a weakly bound molecule's free gliding are left out, so the spread isn't the whole error. These are single steps on an ideal face, and not rates of growth.", "celsius": [150, 250, 350, 450], "reactions": [{"equation": "C₂H₅* → C₂H₄ + H*", "vibrations": "calculated", "over_its_transition_state": {"log10_prefactor_per_second_at_250_C": 12.8, "arrhenius_activation_energy_eV_at_250_C": {"r²SCAN+rVV10": 0.65, "rev-vdW-DF2": 0.65, "optB88-vdW": 0.7}, "log10_rate_constant_per_second": {"r²SCAN+rVV10": [5.0, 6.5, 7.5, 8.2], "rev-vdW-DF2": [5.1, 6.5, 7.6, 8.3], "optB88-vdW": [4.5, 6.1, 7.2, 7.9], "spread": [0.6, 0.4, 0.4, 0.4]}}, "log10_reverse_rate_constant_per_second": {"r²SCAN+rVV10": [9.8, 10.4, 10.8, 11.1], "rev-vdW-DF2": [9.1, 9.8, 10.3, 10.6], "optB88-vdW": [8.0, 8.9, 9.5, 10.0], "spread": [1.8, 1.5, 1.3, 1.1]}, "desorption_of_its_by_product": {"log10_prefactor_per_second_at_250_C": 16.0, "arrhenius_activation_energy_eV_at_250_C": {"r²SCAN+rVV10": 0.36}, "log10_rate_constant_per_second": {"r²SCAN+rVV10": [11.7, 12.5, 13.1, "at once"], "rev-vdW-DF2": ["at once", "at once", "at once", "at once"], "optB88-vdW": [12.8, "at once", "at once", "at once"]}}, "log10_rate_per_site_per_second": {"r²SCAN+rVV10": [5.0, 6.5, 7.5, 8.2], "rev-vdW-DF2": [5.1, 6.5, 7.6, 8.3], "optB88-vdW": [4.5, 6.1, 7.2, 7.9], "spread": [0.6, 0.4, 0.4, 0.4]}}]}, "run_times": ["r²SCAN+rVV10 relaxation, with the learned potential PET-MAD choosing the steps, 2 runs (134 to 140 atoms): 204 to 384 s each on 16 vCPUs (AMD EPYC, Intel Xeon).", "r²SCAN+rVV10 single point, with a search for lower electronic states, 5 runs (134 to 140 atoms): 1,107 to 1,399 s each on 16 vCPUs (AMD EPYC).", "search for the step's paths with the learned potential PET-MAD and D3(BJ) (140 atoms): 1,025 s on 32 vCPUs (Intel Xeon).", "r²SCAN+rVV10 search for saddles and their ends in the DFT code, with the learned potential PET-MAD choosing the steps (140 atoms): 4,743 s on 16 vCPUs (Intel Xeon).", "r²SCAN+rVV10 relaxation of a molecule in the DFT code, with the learned potential PET-MAD choosing the steps (6 atoms): 33 s on 8 vCPUs (AMD EPYC).", "r²SCAN+rVV10 single point of a molecule in the DFT code, with a search for lower electronic states (6 atoms): 52 s on 8 vCPUs (Intel Xeon).", "rev-vdW-DF2 single point of a molecule in the DFT code, with a search for lower electronic states (6 atoms): 22 s on 8 vCPUs (AMD EPYC).", "optB88-vdW single point of a molecule in the DFT code, with a search for lower electronic states (6 atoms): 21 s on 8 vCPUs (AMD EPYC).", "RPBE single point of a molecule in the DFT code, with a search for lower electronic states (6 atoms): 28 s on 8 vCPUs (Intel Xeon).", "rev-vdW-DF2 single point, with a search for lower electronic states (140 atoms): 618 s on 16 vCPUs (AMD EPYC).", "optB88-vdW single point, with a search for lower electronic states (140 atoms): 762 s on 16 vCPUs (AMD EPYC).", "RPBE single point, with a search for lower electronic states (140 atoms): 591 s on 16 vCPUs (AMD EPYC).", "rev-vdW-DF2 single points on 3 structures in the DFT code, with a search for lower electronic states (140 atoms): 2,344 s on 16 vCPUs (AMD EPYC).", "optB88-vdW single points on 3 structures in the DFT code, with a search for lower electronic states (140 atoms): 2,208 s on 16 vCPUs (AMD EPYC).", "RPBE single points on 3 structures in the DFT code, with a search for lower electronic states (140 atoms): 1,929 s on 16 vCPUs (AMD EPYC).", "r²SCAN+rVV10 force constants by finite differences in the DFT code, 4 runs (134 to 140 atoms): 273 to 3,204 s each on 16 vCPUs (AMD EPYC, Intel Xeon).", "r²SCAN+rVV10 force constants by finite differences in the DFT code (6 atoms): 177 s on 8 vCPUs (Intel Xeon)."]}